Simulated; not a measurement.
{"formula": "K4Na2Si6O15", "space_group": "C2/c", "property": "surface energy and band edges", "of": {"face": "(1 0 -1)", "termination": "K, with K at 0.26 Å, Na at 1.42 Å, O at 1.62 Å, O at 2.07 Å, O at 2.49 Å and Si at 3.18 Å beneath it as cut"}, "method": {"name": "r²SCAN on a slab, with HSE06 for the band edges that are marked so", "program": "dft", "known_error": "In our tests on ten faces, ionisation energies were on average 0.4 eV off in HSE06 and 0.8 in r²SCAN, and up to 1.1 and 1.7 too low (MgO), and seven faces' affinities 0.3 and 0.4 eV off on average, and up to 0.9 and 1.2; the surface energy is untested."}, "notes": ["The cut isn't flat, but goes round some atoms.", "The cut breaks 27.6 K–O (2.72 to 3.35 Å) and 9.2 Na–O (2.34 to 2.70 Å) bonds per nm², for the two new faces together.", "The slab is bare and stoichiometric. A learned potential (PET-OMat) chose its cut and starting positions, from which r²SCAN relaxed it, with its middle held. A reconstruction may have been missed.", "The remaining notes are on the crystal's structure and ground state.", "The gap in r²SCAN is typically 20 to 30% too narrow, by our tests."], "caution": "Some of these results are doubtful; see the notes after them.", "structure": {"cell": {"a": 19.759, "b": 7.329, "c": 12.685, "beta": 117.91}, "sites": [["K", "8f", 0.0634, 0.1257, 0.1686], ["K", "8f", 0.2479, 0.3167, 0.1634], ["Na", "8f", 0.0813, 0.4121, 0.5904], ["Si", "8f", 0.0665, 0.2463, 0.887], ["Si", "8f", 0.1507, 0.1076, 0.5007], ["Si", "8f", 0.1746, 0.4531, 0.3856], ["O", "4e", 0, 0.7249, 0.25], ["O", "8f", 0.0422, 0.3157, 0.9815], ["O", "8f", 0.0867, 0.0254, 0.8961], ["O", "8f", 0.1321, 0.3089, 0.435], ["O", "8f", 0.1441, 0.1144, 0.6194], ["O", "8f", 0.1457, 0.3434, 0.9021], ["O", "8f", 0.1596, 0.4164, 0.2545], ["O", "8f", 0.234, 0.04, 0.5144]], "relaxed_in": "r²SCAN", "starting_structure": "a measured one from the Crystallography Open Database", "slab": {"atoms": 162, "thickness_A": 18.7, "surface_cell": {"a": 7.33, "b": 17.8, "gamma": 90.0}}}, "values": {"surface_energy_J_per_m2": 0.64, "ionisation_energy_eV": 3.64, "electron_affinity_eV": -1.26, "ionisation_energy_hse06_eV": 4.44, "electron_affinity_hse06_eV": -1.54, "tensile_surface_stress_averaged_over_directions_N_per_m": 0.6, "outer_atoms_move_out_from_slab_middle_A": {"K": -0.52}}, "ground_state": {"method": "r²SCAN", "program": "dft", "energy_above_hull_meV_per_atom": 4, "magnetic_order": "none"}, "notes_on_the_results": {"notes": ["Relaxing moves K atoms by up to 2.5 Å, so the values are of a face that has rearranged, and may no longer end as it was cut.", "The slab's lowest empty level lies 1.4 eV below the crystal's conduction band. It isn't counted as a state of the face, since it is bound by under 0.7 eV, if at all, and so probably spreads into the vacuum.", "Another cut of this face gives 0.65 J/m²."]}, "run_times": {"this_property": ["The learned potential PET-OMat, first guess at the structure, which DFT may not use (54 atoms): 23 s on 4 vCPUs (AMD EPYC).", "The learned potential PET-OMat, screening and relaxations of candidate slabs, 4 runs: from 4.5 min (at most 128 atoms, 1 face) to 25 min (at most 128 atoms, 8 faces) on 16 vCPUs (AMD EPYC), summing to 55 min.", "r²SCAN relaxation in a fixed cell, 5 runs (cell with vacuum): from 95 s (108 atoms, 3 k-points, 10 steps) to 5.4 min (162 atoms, 3 k-points, 12 steps) on 16 vCPUs (Intel Xeon), summing to 17 min.", "r²SCAN relaxation in a fixed cell, 2 runs (108 atoms, cell with vacuum): 5 s (3 k-points, 6 steps) and 6 s (6 k-points, 7 steps) on one H100 GPU.", "r²SCAN single point, 2 runs: 56 s (54 atoms, 18 k-points) and 4.1 min (108 atoms, 6 k-points, cell with vacuum) on 4 vCPUs (Intel Xeon).", "r²SCAN single point, 11 runs: from 14 s (54 atoms, 18 k-points) to 1.8 min (162 atoms, 6 k-points, cell with vacuum) on 16 vCPUs (Intel Xeon), summing to 10 min.", "r²SCAN single point with band energies, 4 runs: from 12 s (54 atoms, 12 k-points, bands at 1 k-point) to 4.1 min (162 atoms, 6 k-points, bands at 14 k-points, cell with vacuum) on 16 vCPUs (Intel Xeon), summing to 9.8 min.", "HSE06 single point with band energies (54 atoms, 12 k-points, bands at 2 k-points): 40 s on 32 vCPUs (Intel Xeon).", "HSE06 single point, 3 runs (108 atoms, 2 k-points, cell with vacuum): 98 s to 3.2 min each on 16 vCPUs (Intel Xeon), summing to 7.0 min.", "Together these used 27 vCPU-hours and 11 s of an H100.", "These runs were for 4 cuts of its faces together."]}}